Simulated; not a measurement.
{"formula": "La5In2Te2", "space_group": "Cmce", "property": "relaxed structure and formation energy", "method": {"name": "r²SCAN+rVV10", "program": "dft", "known_error": "On compounds with a large volume per atom in our tests, it missed measured formation enthalpies by 0.06 eV per atom and volumes by 1.7% on average. Its competing phases and elements may have used any of our builds. Put on one zero, their energies agreed within 0.13 meV per atom in nine of ten, but about one magnetic run in fifty ended in another state."}, "notes": ["A learned potential took the relaxation's first steps, and DFT finished it. No distortion of lower symmetry was looked for, except any that an order of spins or orbitals brings, so the crystal may be unstable against one.", "The values with spin–orbit coupling rest on a further run, with no atom moved and the spins started along c. All the others leave it out.", "The hull is built from a list of measured and predicted phases of these elements, in the same method. Most of those were relaxed by a learned potential and then loosely by DFT, which in a few left the potential's cell as it was.", "The states at the Fermi level are averaged over about 0.1 eV.", "A label such as La1 counts that element's sites, in the structure's order.", "The formation energy is relative to double hcp La, fcc In and trigonal Te.", "Our list of phases has no other structure of this formula, so none was compared."], "caution": "Some of these results are doubtful; see the notes after them.", "values": {"formation_energy_eV_per_atom": -1.122, "energy_above_hull_meV_per_atom": 16, "cohesive_energy_eV_per_atom": 4.62, "band_gap_eV": 0.0, "states_at_fermi_level_per_eV_per_atom": 0.72, "unenhanced_sommerfeld_coefficient_mJ_per_K2_per_mol_of_atoms": 1.7, "density_g_per_cm3": 6.56, "volume_Å3_per_atom": 33.19, "magnetic_order": "ferromagnetic", "kind_of_order_is_decided_in_this_method": false, "net_moment_μB_per_formula_unit": 2.8, "formation_energy_with_spin_orbit_eV_per_atom": -1.123, "band_gap_with_spin_orbit_eV": 0.0, "states_at_fermi_level_with_spin_orbit_per_eV_per_atom": 0.72, "dimensions_of_bonding": 3, "is_polar": false, "nearest_neighbours_Å": {"In–In": 2.96, "La–Te": 3.3}, "neighbours": {"La1": "2 Te at 3.30 Å, 4 In (2 at 3.39 and 2 at 3.40 Å) and 8 La (4 at 3.86 and 4 at 3.89 Å)", "La2": "3 Te (1 at 3.34, 1 at 3.35 and 1 at 3.37 Å), 3 In (1 at 3.34, 1 at 3.36 and 1 at 3.39 Å) and 3 La (1 at 3.86, 1 at 3.89 and 1 at 3.97 Å)", "In": "1 In at 2.96 Å and 8 La at 3.34 to 3.40 Å", "Te": "7 La at 3.30 to 3.37 Å"}, "lowest_mixture_of_other_formulas": [{"formula": "La4InTe3", "space_group": "I4/mmm", "share_of_atoms": 0.593, "formation_energy_eV_per_atom": -1.556, "structure_is_from": "Alexandria"}, {"formula": "La5In3", "space_group": "I4/mcm", "share_of_atoms": 0.37, "formation_energy_eV_per_atom": -0.544, "structure_is_by_analogy": true}, {"formula": "La3In", "space_group": "P6_3/mmc", "share_of_atoms": 0.037, "formation_energy_eV_per_atom": -0.398, "structure_is_by_analogy": true}], "energy_above_that_mixture_meV_per_atom": 16}, "structure": {"cell": {"a": 16.303, "b": 8.58, "c": 8.542}, "sites": [["La", "4a", 0, 0, 0], ["La", "16g", 0.1358, 0.1727, 0.3313], ["In", "8f", 0, 0.1223, 0.6222], ["Te", "8d", 0.2024, 0, 0]], "relaxed_in": "r²SCAN+rVV10", "before_relaxation": {"source": "a calculated one from the Alexandria database", "space_group": "Cmce", "cell": {"a": 16.358, "b": 8.55, "c": 8.544}, "sites": [["La", "4a", 0, 0, 0], ["La", "16g", 0.1404, 0.1727, 0.3338], ["In", "8f", 0, 0.1251, 0.6216], ["Te", "8d", 0.1991, 0, 0]]}}, "notes_on_the_results": {"notes": ["Through its 2 Te, La1 shares corners with 12 La (La–Te–La 71 to 142°). Through its 3 Te, La2 shares edges with 2 La, and corners with 14 La (La–Te–La 71 to 144°). That count leaves out In.", "The La₃In in the mixture lies 6 meV per atom below a measured form, which is in space group Pm-3m (COD 1538828).", "The relaxed crystal is itself among the listed phases, one from Alexandria.", "The magnetic order is undecided, since the lowest states are too close to rank with confidence. DFT often gives a metal weak moments that the real one lacks, so this one's may not be real."]}, "run_times": {"relaxation_and_ground_state": ["The learned potential PET-MAD, first guess at the structure, which DFT may not use (18 atoms): 9 s on 4 vCPUs (Intel Xeon).", "r²SCAN+rVV10 single point, 2 runs (18 atoms, spin-polarised): 51 s (16 k-points) and 3.4 min (144 k-points) on 4 vCPUs (Intel Xeon 6975P-C).", "r²SCAN+rVV10 relaxation (18 atoms, 72 k-points, spin-polarised, 6 steps): 6 s on one H100 GPU.", "r²SCAN+rVV10 single point, 14 runs: from 16 s (18 atoms, 90 k-points, light settings) to 77 s (36 atoms, 48 k-points, spin-polarised, light settings) on 16 vCPUs (AMD EPYC), summing to 11 min.", "r²SCAN+rVV10 single point, 2 runs (18 atoms, 90 k-points, spin-polarised, light settings): 4.8 to 8.2 min each on 16 vCPUs (AMD EPYC).", "r²SCAN+rVV10 relaxation, 2 runs (36 atoms, 36 k-points, spin-polarised, 5 steps): 63 to 69 s each on 16 vCPUs (AMD EPYC).", "r²SCAN+rVV10 single point with band energies (18 atoms, 144 k-points, bands at 91 k-points, spin-polarised): 89 s on 16 vCPUs (Intel Xeon 6975P-C).", "r²SCAN+rVV10 single point with density of states (18 atoms, 36 k-points, 288-point k-mesh for the density of states, spin-polarised): 2.6 min on 4 vCPUs (Intel Xeon 6975P-C).", "r²SCAN+rVV10+SOC single point with density of states (18 atoms, 36 k-points, 288-point k-mesh for the density of states): 2.8 min on 16 vCPUs (AMD EPYC).", "Together these used 8.5 vCPU-hours and 6 s of an H100."]}}